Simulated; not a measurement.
{"film": "amorphous SiO₂", "guest": "Cr", "method": "Plane-wave PAW DFT in our DFT code, at Γ, in fixed periodic cells with one added atom of the guest. Many starts were proposed by a learned potential, and r²SCAN found every structure here, with a cutoff of 330 eV, coarse grids and a held total spin. Energies are single points at those structures, with a free spin and the program's search for lower electronic states, in r²SCAN, r²SCAN+rVV10 and PBEsol at 570 eV, and in HSE06 and DD-PBE0 at 510 eV. (The cutoffs are smooth, and the program's warnings quote their upper ends, 10% higher.) Another method may prefer another site, spin or path than r²SCAN's. DD-PBE0 is PBE0 with 1/ε∞ of exact exchange, here 0.47. A full shell with a wide gap was tested for a magnetic state only in r²SCAN. There is no spin–orbit coupling, and no thermal or zero-point term. A cell's highest filled and lowest empty Kohn–Sham levels are given where they lie at the guest, shifted for its images, which can put them outside the gap.", "cells": "The film is modelled by 6 periodic cells, with no surface, which were chosen from 12 for a low energy, a wide gap and few dangling bonds. First the learned potential PET-MAD-S 1.6 quenched them from the melt at a median rate of about 80 K/ps, with springs to keep hot anions from pairing. r²SCAN, in an earlier build of our DFT code, then aged each by keeping whichever of over 100 local disturbances lowered it, and r²SCAN+rVV10 relaxed it to zero stress. This record uses 4 of them.", "check_against_measurements": "We found no measured energy of solution or charge level to check these against. Ten ions' bonds in silica, two silicate glasses and As₂Se₃ were a mean of 3.7% from those in X-ray absorption, and mostly too long, which missed our mark of 3%. The measured ions have compensating charges nearby, which these lack, and six are in a glass of another composition.", "known_errors": "Cells scatter by a median 0.14 eV, and in 10 trials another seed's first search moved the stablest energy by a mean of 0.15 eV (each about 6% of a typical one), and at worst by 0.65 eV. In cells four times as large, 9 energies at charge +1 moved by a mean of 0.02 eV (about 1%), 16 at +2 by 0.10 eV (2%), and 10 at higher charges by 0.25 eV (5%), and at worst by 0.53 eV. About a tenth of charged sites have a potential that is centred away from the guest, and can be further off. VASP's r²SCAN, at the same structures, differed from 21 energies of solution by a mean of 0.04 eV (1.5%). A search twice as hard found a site over 0.1 eV lower for 16 of 81 charges, and ended that much higher for 3. Real films have rarer and deeper sites, and other defects, than a few small cells do, and their density may differ.", "film_alone": {"atoms_in_a_cell": {"O": 72, "Si": 36}, "density_g_per_cm3": 2.24, "r²SCAN_permittivity_at_Γ_as_a_median_of_three_cells": {"static": 3.82, "optical": 2.14}, "gap_at_Γ_eV": {"r²SCAN": 6.39, "r²SCAN+rVV10": 6.27, "PBEsol": 5.66, "HSE06": 7.5, "DD-PBE0": 10.58}}, "definitions": "An energy of solution is that of moving one atom from its own crystal (antiferromagnetic bcc Cr, relaxed in each semilocal method on a dense mesh), or from the vacuum, to the lowest site found in a cell. Any electrons go to or from the middle of that method's gap. A real contact sets another Fermi level, and each eV higher adds the charge × 1 eV, so a negative energy needn't mean that the metal dissolves. A charge is the whole cell's, and needn't be the guest's oxidation state. Its images are corrected by Kumagai and Oba's scheme. Charges from 0 to +3 were tried. A learned potential relaxed over 100 starts in a cell, in its voids and its bonds, and at each charge r²SCAN relaxed the lowest few and some others. The guest replaces no atom, so a slow reaction with the film could end lower. A charge has values only if r²SCAN leaves no loose electron, hole or spin in the film in at least half of the cells, though the film's own bonds may take up or give a pair of electrons. A level under 0 or over the gap lies in a band. Two of the film's atoms count as bonded up to 0.33 Å over their covalent radii's sum, unless both are Si, Ge, B or P and they share two or more N, O or C neighbours. A bond is listed as broken or made only if their distance also changes by over 0.5 Å, and a metal's contacts with metals, Si or Ge aren't listed.", "stablest_charge_at_mid-gap": {"r²SCAN": "+1", "r²SCAN+rVV10": "+1", "PBEsol": "+1", "HSE06": "+1", "DD-PBE0": "+1"}, "its_mean_energy_of_solution_eV": {"from_its_crystal": {"r²SCAN": 1.71, "r²SCAN+rVV10": 1.63, "PBEsol": 2.82}, "from_the_free_atom": {"r²SCAN": -1.78, "r²SCAN+rVV10": -2.12, "PBEsol": -1.92, "HSE06": -1.85, "DD-PBE0": -2.3}}, "references'_moments_μB": {"the_free_atom": 6.0, "an_atom_of_its_crystal": {"r²SCAN": 2.4, "r²SCAN+rVV10": 2.4, "PBEsol": 0.0}}, "mean_charge_levels_over_the_valence_edge_eV": {"r²SCAN": {"+3/+2": -0.48, "+2/+1": 2.32, "+1/0": 3.98}, "r²SCAN+rVV10": {"+3/+2": -0.45, "+2/+1": 2.33, "+1/0": 3.97}, "PBEsol": {"+3/+2": -0.4, "+2/+1": 2.11, "+1/0": 3.35}, "HSE06": {"+3/+2": -0.03, "+2/+1": 3.22, "+1/0": 4.95}, "DD-PBE0": {"+3/+2": 1.35, "+2/+1": 5.21, "+1/0": 7.09}}, "methods_agree_on": {"the_stablest_charge": true, "the_sign_from_its_crystal": true, "the_sign_from_the_free_atom": true}, "by_charge": {"0": {"mean_from_its_crystal_eV": {"r²SCAN": 2.5, "r²SCAN+rVV10": 2.47, "PBEsol": 3.34}, "mean_from_the_free_atom_eV": {"r²SCAN": -0.99, "r²SCAN+rVV10": -1.28, "PBEsol": -1.4, "HSE06": -0.65, "DD-PBE0": -0.5}, "r²SCAN_lowest_sites": {"cell 1": {"from_its_crystal_eV": 2.81, "film's_bonds_changed": {"broken": {"Si–O": 1}}, "neighbours_Å": "O 1.90, O 2.25, Si 2.43", "guest's_Bader_charge_e": 1.06, "cell's_moment_μB": 4.0, "guest's_Hirshfeld_moment_μB": 3.82, "highest_filled_level": {"over_the_film's_valence_edge_eV": 3.06, "share_on_the_guest": 0.85}, "lowest_empty_level": {"over_the_film's_valence_edge_eV": 5.81, "share_on_the_guest": 0.58}, "atoms_within_3.6_Å_of_the_guest_xyz": "O -1.84 -0.18 0.42; O 2.19 0.02 -0.52; Si -0.50 2.29 0.64; O 1.51 -2.38 -0.17; O -0.91 -1.51 2.40; Si 2.32 -1.48 -1.23; Si -2.27 -0.79 1.83; O -0.13 0.46 -3.04; O -0.42 2.33 2.27; O 1.56 -1.47 -2.64; O -2.01 2.83 0.30; O 0.48 3.51 0.06; Si 3.21 1.21 -1.09"}, "cell 2": {"from_its_crystal_eV": 2.29, "film's_bonds_changed": {"broken": {"Si–O": 1}}, "neighbours_Å": "O 1.85, O 2.15, Si 2.50", "guest's_Bader_charge_e": 1.14, "cell's_moment_μB": 4.0, "guest's_Hirshfeld_moment_μB": 3.78, "highest_filled_level": {"over_the_film's_valence_edge_eV": 3.08, "share_on_the_guest": 0.79}, "lowest_empty_level": {"over_the_film's_valence_edge_eV": 5.23, "share_on_the_guest": 0.61}, "atoms_within_3.6_Å_of_the_guest_xyz": "O 0.08 1.82 -0.34; O -0.57 -1.52 1.41; Si -0.55 -1.15 -2.15; O 2.46 0.80 -1.43; O -2.85 -0.91 0.25; Si -1.19 2.76 -0.53; Si -2.23 -1.73 1.48; O 1.63 0.67 2.67; O -1.76 -2.21 -1.68; O 1.99 -1.77 1.99; O -2.50 1.93 -1.04; O 0.74 -2.09 -2.52; Si 0.55 -2.42 2.29"}, "cell 3": {"from_its_crystal_eV": 2.34, "film's_bonds_changed": {"broken": {"Si–O": 1}}, "neighbours_Å": "O 1.86, O 2.16, O 2.30, Si 2.48", "guest's_Bader_charge_e": 1.16, "cell's_moment_μB": 4.0, "guest's_Hirshfeld_moment_μB": 3.78, "highest_filled_level": {"over_the_film's_valence_edge_eV": 3.05, "share_on_the_guest": 0.82}, "lowest_empty_level": {"over_the_film's_valence_edge_eV": 5.87, "share_on_the_guest": 0.6}, "atoms_within_3.6_Å_of_the_guest_xyz": "O -0.26 -0.47 1.78; O -0.50 0.14 -2.10; O -1.36 -1.72 -0.71; Si 1.26 2.08 0.51; Si -1.73 -0.97 -2.14; Si 0.91 -1.03 2.68; O -0.16 2.93 0.73; O 0.81 -2.69 -1.64; Si -0.49 -3.15 -0.78; O 1.78 -2.17 1.92; Si 0.19 0.97 -3.35; O 2.00 2.78 -0.83"}, "cell 4": {"from_its_crystal_eV": 2.54, "film's_bonds_changed": {"broken": {"Si–O": 1}}, "neighbours_Å": "O 1.94, O 2.31, O 2.37, Si 2.41, O 2.45", "guest's_Bader_charge_e": 1.12, "cell's_moment_μB": 4.0, "guest's_Hirshfeld_moment_μB": 3.76, "highest_filled_level": {"over_the_film's_valence_edge_eV": 3.06, "share_on_the_guest": 0.83}, "lowest_empty_level": {"over_the_film's_valence_edge_eV": 5.74, "share_on_the_guest": 0.61}, "atoms_within_3.6_Å_of_the_guest_xyz": "O -0.70 -0.20 -1.79; O -0.01 0.72 2.19; O -0.99 -2.13 -0.27; Si 1.63 1.22 -1.29; O -2.16 0.00 1.15; Si -1.68 -1.42 -1.61; Si -1.62 1.10 2.23; Si -3.39 0.16 0.06; O 1.83 2.80 -0.82; O 3.12 0.52 -1.40; O -3.15 -0.90 -1.13; O -1.30 3.06 -1.03; O -1.84 2.55 1.56; O 1.35 1.38 -2.94; O 2.44 1.52 2.12; Si 1.27 1.18 3.13"}}}, "+1": {"mean_from_its_crystal_eV": {"r²SCAN": 1.71, "r²SCAN+rVV10": 1.63, "PBEsol": 2.82}, "mean_from_the_free_atom_eV": {"r²SCAN": -1.78, "r²SCAN+rVV10": -2.12, "PBEsol": -1.92, "HSE06": -1.85, "DD-PBE0": -2.3}, "r²SCAN_lowest_sites": {"cell 1": {"from_its_crystal_eV": 1.75, "charge_correction_in_that_eV": 0.42, "film's_bonds_changed": "none", "neighbours_Å": "O 2.17, O 2.19", "guest's_Bader_charge_e": 0.93, "cell's_moment_μB": 5.0, "guest's_Hirshfeld_moment_μB": 4.57, "highest_filled_level": {"over_the_film's_valence_edge_eV": 2.8, "share_on_the_guest": 0.83}, "atoms_within_3.6_Å_of_the_guest_xyz": "O -1.81 -1.10 -0.44; O 2.13 0.39 0.30; O 0.17 2.24 -1.51; O 0.92 0.29 2.55; Si -1.28 -2.55 -0.99; O -0.04 -3.04 -0.08; O -1.67 0.18 2.54; Si 2.39 0.10 1.91; O 2.16 0.76 -2.25; Si -3.22 -0.23 -0.78; Si 0.85 1.54 -2.83; Si 3.11 0.92 -0.94; O -2.69 0.75 -1.93; O -0.34 0.58 -3.35; O -0.71 -2.37 -2.49; Si -0.39 0.32 3.53; O -3.50 0.46 0.63"}, "cell 2": {"from_its_crystal_eV": 1.73, "charge_correction_in_that_eV": 0.44, "film's_bonds_changed": "none", "neighbours_Å": "O 2.12, O 2.12", "guest's_Bader_charge_e": 0.9, "cell's_moment_μB": 5.0, "guest's_Hirshfeld_moment_μB": 4.66, "highest_filled_level": {"over_the_film's_valence_edge_eV": 2.08, "share_on_the_guest": 0.85}, "atoms_within_3.6_Å_of_the_guest_xyz": "O -1.54 1.45 0.15; O 1.69 -1.26 -0.17; O -0.15 -2.82 -1.06; O -2.83 -0.42 -1.08; Si -2.81 1.16 -0.88; O 0.43 3.15 0.03; Si 2.91 -0.91 0.94; Si -1.07 2.99 0.58; Si 1.46 -2.72 -0.94; O 3.00 0.71 1.02"}, "cell 3": {"from_its_crystal_eV": 1.66, "charge_correction_in_that_eV": 0.43, "film's_bonds_changed": "none", "neighbours_Å": "O 2.09, O 2.11, O 2.37", "guest's_Bader_charge_e": 0.93, "cell's_moment_μB": 5.0, "guest's_Hirshfeld_moment_μB": 4.55, "highest_filled_level": {"over_the_film's_valence_edge_eV": 3.16, "share_on_the_guest": 0.81}, "atoms_within_3.6_Å_of_the_guest_xyz": "O -1.36 -1.57 0.30; O 1.27 1.67 0.22; O -0.14 0.36 -2.34; O 2.44 -0.13 1.60; Si -1.71 -1.41 1.95; O -0.51 -0.78 2.83; Si 2.58 1.41 1.20; Si 1.01 2.96 -0.78; O -2.16 -1.17 -2.20; Si -2.47 -1.99 -0.89; O -0.58 3.25 -0.71; Si 1.20 1.05 -3.01; O -2.91 -0.38 1.88; Si -1.46 -0.16 -3.21"}, "cell 4": {"from_its_crystal_eV": 1.69, "charge_correction_in_that_eV": 0.42, "film's_bonds_changed": "none", "neighbours_Å": "O 2.08, O 2.08", "guest's_Bader_charge_e": 0.9, "cell's_moment_μB": 5.0, "guest's_Hirshfeld_moment_μB": 4.6, "highest_filled_level": {"over_the_film's_valence_edge_eV": 2.43, "share_on_the_guest": 0.83}, "atoms_within_3.6_Å_of_the_guest_xyz": "O -1.36 -0.67 -1.42; O 1.31 0.96 1.30; O -0.83 2.31 1.19; O -2.76 0.78 0.19; Si 0.74 2.54 1.46; Si -0.61 -1.55 -2.61; Si -2.90 -0.01 -1.24; Si 2.58 0.15 2.02; O 0.86 -1.01 -3.00; O -0.71 1.80 -2.76; Si -2.45 2.20 0.98; O 3.02 -1.16 1.17; O 2.84 -1.43 -1.38; O 1.66 2.34 -2.03"}}}, "+2": {"mean_from_its_crystal_eV": {"r²SCAN": 2.58, "r²SCAN+rVV10": 2.43, "PBEsol": 3.54}, "mean_from_the_free_atom_eV": {"r²SCAN": -0.91, "r²SCAN+rVV10": -1.31, "PBEsol": -1.2, "HSE06": -1.32, "DD-PBE0": -2.22}, "r²SCAN_lowest_sites": {"cell 1": {"from_its_crystal_eV": 2.92, "charge_correction_in_that_eV": 1.71, "film's_bonds_changed": "none", "neighbours_Å": "O 2.03, O 2.03, O 2.09, O 2.09, O 2.59", "guest's_Bader_charge_e": 1.48, "cell's_moment_μB": 4.0, "guest's_Hirshfeld_moment_μB": 3.7, "highest_filled_level": {"over_the_film's_valence_edge_eV": -0.47, "share_on_the_guest": 0.86}, "lowest_empty_level": {"over_the_film's_valence_edge_eV": 1.98, "share_on_the_guest": 0.76}, "atoms_within_3.6_Å_of_the_guest_xyz": "O -0.07 -1.86 -0.81; O 0.52 -0.40 1.92; O -0.35 0.26 -2.04; O -0.42 1.70 1.14; O -2.44 -0.77 -0.38; Si -0.33 -1.37 -2.39; Si -0.11 1.00 2.63; O -1.05 2.57 -1.14; Si -1.70 2.47 0.35; Si 1.31 -1.90 2.05; Si -1.31 1.60 -2.41; Si -0.48 -3.23 0.11; O -2.09 -1.35 2.18; O 2.55 -1.92 1.04; O 0.24 -2.99 1.52; O -3.03 1.57 0.26; Si -2.82 -1.84 0.81; Si -3.39 0.47 -0.88"}, "cell 2": {"from_its_crystal_eV": 2.32, "charge_correction_in_that_eV": 1.55, "film's_bonds_changed": {"broken": {"Si–O": 1}, "made": {"Si–O": 1}}, "neighbours_Å": "O 1.84, O 2.10, O 2.18, O 2.23", "guest's_Bader_charge_e": 1.5, "cell's_moment_μB": 4.0, "guest's_Hirshfeld_moment_μB": 3.71, "highest_filled_level": {"over_the_film's_valence_edge_eV": 0.28, "share_on_the_guest": 0.77}, "lowest_empty_level": {"over_the_film's_valence_edge_eV": 2.73, "share_on_the_guest": 0.76}, "atoms_within_3.6_Å_of_the_guest_xyz": "O -0.88 -1.17 1.11; O 0.99 0.52 -1.78; O 0.52 1.28 1.68; O -0.70 -1.29 -1.69; Si 0.06 -0.38 -2.85; O 2.92 -0.71 -0.45; O -1.17 2.81 0.42; Si 2.66 0.41 -1.57; O 0.88 -2.98 -0.60; Si -0.53 -2.91 -1.36; Si -0.52 2.60 1.90; Si -1.18 -1.69 2.56; Si 1.72 0.98 2.82"}, "cell 3": {"from_its_crystal_eV": 2.65, "charge_correction_in_that_eV": 1.65, "film's_bonds_changed": "none", "neighbours_Å": "O 2.05, O 2.07, O 2.11, O 2.16, O 2.46", "guest's_Bader_charge_e": 1.51, "cell's_moment_μB": 4.0, "guest's_Hirshfeld_moment_μB": 3.74, "highest_filled_level": {"over_the_film's_valence_edge_eV": -0.47, "share_on_the_guest": 0.85}, "lowest_empty_level": {"over_the_film's_valence_edge_eV": 1.7, "share_on_the_guest": 0.78}, "atoms_within_3.6_Å_of_the_guest_xyz": "O -0.08 1.33 1.55; O -0.04 -1.76 -1.09; O -1.17 0.93 -1.49; O 0.53 -1.01 1.83; O -2.24 -0.98 -0.27; Si -1.43 -2.42 -0.38; Si 0.19 0.26 2.85; Si -2.51 -0.09 -1.65; Si 0.17 2.98 1.26; O 0.80 3.14 -0.24; O -0.83 -3.03 0.99; Si 0.56 -2.71 1.81; Si -0.66 1.82 -2.83; O 0.69 1.08 -3.26; Si 0.74 -2.49 -2.37"}, "cell 4": {"from_its_crystal_eV": 2.44, "charge_correction_in_that_eV": 1.67, "film's_bonds_changed": "none", "neighbours_Å": "O 2.02, O 2.02, O 2.05, O 2.07", "guest's_Bader_charge_e": 1.5, "cell's_moment_μB": 4.0, "guest's_Hirshfeld_moment_μB": 3.69, "highest_filled_level": {"over_the_film's_valence_edge_eV": -0.46, "share_on_the_guest": 0.83}, "lowest_empty_level": {"over_the_film's_valence_edge_eV": 1.93, "share_on_the_guest": 0.77}, "atoms_within_3.6_Å_of_the_guest_xyz": "O -0.46 -1.20 -1.55; O 0.19 1.74 1.01; O -1.74 1.05 -0.29; O 1.00 -1.11 1.43; Si -1.39 2.28 0.79; O 0.45 0.86 -2.71; O -0.69 -2.84 0.44; Si -0.72 -0.27 -2.93; Si -1.13 -2.69 -1.10; Si 0.35 -2.67 1.64; Si 1.67 2.22 1.64; Si 1.58 -0.47 2.90; O 2.20 0.95 2.48; Si -2.89 1.14 -1.51; O -2.18 0.40 -2.75"}}}, "+3": {"mean_from_its_crystal_eV": {"r²SCAN": 6.25, "r²SCAN+rVV10": 6.02, "PBEsol": 6.77}, "mean_from_the_free_atom_eV": {"r²SCAN": 2.77, "r²SCAN+rVV10": 2.27, "PBEsol": 2.02, "HSE06": 2.46, "DD-PBE0": 1.72}, "r²SCAN_lowest_sites": {"cell 1": {"from_its_crystal_eV": 6.65, "charge_correction_in_that_eV": 3.64, "film's_bonds_changed": {"made": {"Si–O": 1}}, "neighbours_Å": "O 1.92, O 1.98, O 2.02, O 2.03, O 2.07, O 2.17", "guest's_Bader_charge_e": 1.87, "cell's_moment_μB": 3.0, "guest's_Hirshfeld_moment_μB": 2.73, "lowest_empty_level": {"over_the_film's_valence_edge_eV": -0.1, "share_on_the_guest": 0.74}, "atoms_within_3.6_Å_of_the_guest_xyz": "O -1.63 -0.69 -0.73; O 0.79 -1.52 -0.99; O -1.30 1.54 0.03; O -0.91 -0.83 1.61; O 1.52 0.20 1.40; O 0.51 0.63 -2.01; Si -2.31 0.79 -1.13; Si -2.02 -1.79 0.73; Si 0.70 -0.93 -2.58; O 0.90 2.62 0.91; Si 1.08 1.65 2.21; Si 0.52 -2.92 -0.07; Si -0.40 2.98 0.01; O 1.28 -2.47 1.28; Si 2.33 -1.29 1.71; O -1.09 -3.02 0.20; O -0.39 1.55 2.84; Si -0.28 2.00 -2.66; O -1.84 1.47 -2.51; O 0.01 3.13 -1.54"}, "cell 2": {"from_its_crystal_eV": 5.52, "charge_correction_in_that_eV": 3.5, "film's_bonds_changed": {"broken": {"Si–O": 1}, "made": {"Si–O": 1}}, "neighbours_Å": "O 1.76, O 2.01, O 2.08, O 2.10, O 2.25", "guest's_Bader_charge_e": 1.89, "cell's_moment_μB": 3.0, "guest's_Hirshfeld_moment_μB": 2.79, "lowest_empty_level": {"over_the_film's_valence_edge_eV": -0.59, "share_on_the_guest": 0.73}, "atoms_within_3.6_Å_of_the_guest_xyz": "O -1.41 -0.59 0.87; O 0.13 0.89 -1.80; O 2.03 0.08 -0.48; O 0.03 -1.88 -0.94; O -0.08 1.78 1.38; Si 1.81 1.14 -1.75; O -1.81 -0.76 -2.29; O 1.08 -0.04 2.84; Si -1.43 -2.23 -1.74; Si -1.87 -1.14 2.31; Si -0.81 0.23 -3.10; Si 1.05 1.56 2.60; Si 3.18 -1.08 0.10; Si 1.43 -2.74 -1.35; O 2.45 -2.50 -0.15"}, "cell 3": {"from_its_crystal_eV": 6.59, "charge_correction_in_that_eV": 3.65, "film's_bonds_changed": "none", "neighbours_Å": "O 1.96, O 1.98, O 2.00, O 2.02, O 2.03", "guest's_Bader_charge_e": 1.9, "cell's_moment_μB": 3.0, "guest's_Hirshfeld_moment_μB": 2.75, "lowest_empty_level": {"over_the_film's_valence_edge_eV": -1.19, "share_on_the_guest": 0.75}, "atoms_within_3.6_Å_of_the_guest_xyz": "O -0.73 1.11 1.43; O 1.89 0.42 0.41; O -0.34 1.18 -1.58; O 1.09 -1.33 -1.06; O -1.23 -1.50 -0.58; Si -0.25 -1.98 -1.85; Si 2.54 -1.00 -0.26; O -2.92 -0.05 0.54; O 0.64 -1.92 2.36; Si -2.46 0.93 1.75; Si 2.36 2.08 0.34; Si 0.13 2.87 -1.46; O 1.64 2.61 -1.00; Si -2.92 -1.46 -0.29; Si 0.25 2.18 2.43; O -0.59 -1.01 -3.06; Si -0.44 0.59 -3.21; O 1.57 2.63 1.61; O -0.75 3.45 -0.25; O 2.77 -2.09 0.87"}, "cell 4": {"from_its_crystal_eV": 6.24, "charge_correction_in_that_eV": 3.39, "film's_bonds_changed": {"broken": {"Si–O": 1}, "made": {"Si–O": 1}}, "neighbours_Å": "O 1.82, O 1.97, O 1.99, O 2.04, O 2.07", "guest's_Bader_charge_e": 1.85, "cell's_moment_μB": 3.0, "guest's_Hirshfeld_moment_μB": 2.75, "highest_filled_level": {"over_the_film's_valence_edge_eV": -2.18, "share_on_the_guest": 0.47}, "lowest_empty_level": {"over_the_film's_valence_edge_eV": -0.43, "share_on_the_guest": 0.76}, "atoms_within_3.6_Å_of_the_guest_xyz": "O 1.10 -1.05 1.00; O -1.25 -1.17 0.96; O 0.69 1.85 0.29; O 0.89 0.17 -1.83; O -1.32 0.97 -1.27; Si 0.02 -2.04 1.72; Si -0.28 1.14 -2.56; O 2.93 0.44 -0.34; Si 2.41 1.88 0.23; Si 2.53 -0.11 -1.79; Si -2.80 -0.66 1.39; Si -2.86 0.26 -1.46; Si -0.33 3.23 0.57; O -3.38 -0.03 0.02; O -2.43 -1.07 -2.29; O -1.91 2.93 0.44; O -2.46 0.46 2.48"}}}}, "run_times": ["the guest's starting places, by geometry alone, 4 runs: 8 s each on 4 vCPUs (AMD EPYC 9755).", "relaxations with a learned potential, and not DFT, 32 runs (109 atoms): 5 to 26 s each on one shared H100.", "relaxations at each charge, in r²SCAN at the searches' cutoff, in our DFT code, 4 runs (109 atoms): 216 to 248 s each on one H100.", "single points in r²SCAN, then r²SCAN+rVV10, then PBEsol, with the search for lower states, in our DFT code, 20 runs (108 to 109 atoms): 39 to 276 s each on 8 vCPUs (AMD EPYC, AMD EPYC 9755).", "single points in HSE06, then DD-PBE0, with the search for lower states, in our DFT code, 4 runs (108 atoms): 13 to 14 s each on one H200.", "single points in HSE06, then DD-PBE0, with the search for lower states, in our DFT code, 16 runs (109 atoms): 28 to 56 s each on one H100.", "relaxations of the film with the guest taken out, in r²SCAN at the searches' cutoff, in our DFT code, 4 runs (108 atoms): 187 to 550 s each on 4 vCPUs (AMD EPYC 9755).", "the free atom in r²SCAN, in our DFT code (1 atoms): 26 s on 8 vCPUs (AMD EPYC).", "the free atom in r²SCAN+rVV10, in our DFT code (1 atoms): 35 s on 8 vCPUs (AMD EPYC).", "the free atom in PBEsol, in our DFT code (1 atoms): 19 s on 8 vCPUs (AMD EPYC).", "the free atom in HSE06, in our DFT code (1 atoms): 29 s on 8 vCPUs (AMD EPYC).", "the free atom in DD-PBE0, in our DFT code (1 atoms): 70 s on 8 vCPUs (AMD EPYC).", "the guest's own crystal, relaxed in r²SCAN, in our DFT code (2 atoms): 11 s on 8 vCPUs (AMD EPYC).", "the guest's own crystal, relaxed in r²SCAN+rVV10, in our DFT code (2 atoms): 11 s on 8 vCPUs (AMD EPYC).", "the guest's own crystal, relaxed in PBEsol, in our DFT code (2 atoms): 16 s on 8 vCPUs (AMD EPYC)."]}